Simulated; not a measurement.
{"conductor": "Au (fcc)", "boundary": "Σ7 (111) twist boundary", "disorientation_deg": 38.2, "series": ["The resistance of grain boundaries in Au (fcc): twist on (111)", "The resistance of the Σ7 (111) twist boundary in cubic conductors"], "method": "Landauer transmission at zero bias between two semi-infinite perfect crystals, from plane-wave PAW DFT in our DFT code, in r²SCAN, PBEsol, LAK (the meta-GGA of Lebeda, Aschebrock and Kümmel) and PBEsol+SOC (with spin–orbit coupling), all on one structure. The junction's potential comes from a slab of 147 atoms, with about 15 Å or more of each crystal, k-points that span 38 Å or more, a Gaussian smearing of 0.1 eV and no search for lower electronic states. Each crystal's potential comes from a bulk run of its own. The plane waves fade out smoothly around 420 eV in r²SCAN, 330 eV in PBEsol, 570 eV in LAK and 330 eV in PBEsol+SOC. The conductance per area, G, is averaged over the electrons' energies at 300 K, with the atoms at rest, and is summed over 1,563 inequivalent k-points in r²SCAN, which the program refined. With G₁ and G₂ the perfect crystals' ballistic conductances, the specific resistance is 1/G − (1/G₁ + 1/G₂)/2, a formula that takes the arriving electrons' directions to be randomised. 1 fΩ m² is 10⁻¹⁵ Ω m². In r²SCAN, PBEsol, LAK and PBEsol+SOC we left out the program's second self-consistent run, at 300 K and on refined k-points.", "structure_found_by": "The clean boundary is flat, ordered and at 0 K. 1,452 trials on interatomic potentials, ranked by the learned potential PET-MAD, proposed its forms. r²SCAN relaxed the best in a periodic bicrystal, whose boundaries are about 16 Å apart, and this is the lowest that ended soundly, or the simplest that ties with it. It was then set between two perfect crystals at r²SCAN's lattice, which were held at the offset of that bicrystal's grains, and r²SCAN relaxed the 22 Å between them again, in a slab with about 7 Å or more of each.", "tests": "On 15 ordered grain boundaries in 11 conductors, 25 Å of each crystal in the slab changed the resistance by at most 0.5%. Relaxing a region about 10 Å thicker around each of those boundaries changed its resistance by at most 2%. As a second code, SIESTA with TBtrans repeated 200 of our smaller ordered boundaries in PBEsol, on the same structures and by the same formula. Of those, 95 had a guest, and 183 were drawn at random. It gave no result on 2 more. Our DFT code's whole resistance differed from SIESTA's by a median 1.3%, and by at most 20%.", "lab_check": "This method missed its lab check. As a share of what measured polycrystals show for each boundary crossed, which is itself uncertain by up to twofold, the median resistance of clean coincidence boundaries was about 90% in Al, 20% in Cu and 20% in Ni. Against less certain measurements it was about 50% in Au and 80% in Mo. Aluminium's coherent twin resisted 9 times as much as in its one measurement, in each of two programs. Earlier studies by this method missed too, as real boundaries in bulk metals resisted more than the calculated ones.", "results": {"r²SCAN": {"specific_resistance_fOhm_m2": 0.13, "conductance_per_fOhm_m2": 0.761, "perfect_crystal's_ballistic_conductance_per_fOhm_m2": 0.845, "percent_of_channels_reflected": 9.91, "percent_that_must_reflect_for_want_of_a_channel_at_the_same_wavevector_of_this_cell": 3.0, "program's_estimate_of_the_k_sum's_error_in_the_conductance_percent": 0.1}, "PBEsol": {"specific_resistance_fOhm_m2": 0.149, "conductance_per_fOhm_m2": 0.747, "perfect_crystal's_ballistic_conductance_per_fOhm_m2": 0.84, "percent_of_channels_reflected": 11.1, "percent_that_must_reflect_for_want_of_a_channel_at_the_same_wavevector_of_this_cell": 4.0, "program's_estimate_of_the_k_sum's_error_in_the_conductance_percent": 0.2}, "LAK": {"specific_resistance_fOhm_m2": 0.115, "conductance_per_fOhm_m2": 0.7742, "perfect_crystal's_ballistic_conductance_per_fOhm_m2": 0.85, "percent_of_channels_reflected": 8.87, "percent_that_must_reflect_for_want_of_a_channel_at_the_same_wavevector_of_this_cell": 3.0, "program's_estimate_of_the_k_sum's_error_in_the_conductance_percent": 0.2}, "PBEsol+SOC": {"specific_resistance_fOhm_m2": 0.165, "conductance_per_fOhm_m2": 0.7358, "perfect_crystal's_ballistic_conductance_per_fOhm_m2": 0.838, "percent_of_channels_reflected": 12.2, "percent_that_must_reflect_for_want_of_a_channel_at_the_same_wavevector_of_this_cell": 4.0, "program's_estimate_of_the_k_sum's_error_in_the_conductance_percent": 0.3}}, "range_across_methods_as_percent_of_their_mean": 36.3, "resistivity_that_one_such_boundary_across_a_line_every_10_nm_would_add_uOhm_cm": {"r²SCAN": 1.3, "PBEsol": 1.49, "LAK": 1.15, "PBEsol+SOC": 1.65}, "copper_calculated_likewise": {"boundary": "Σ7 (111) twist boundary", "specific_resistance_fOhm_m2": {"r²SCAN": 0.103, "PBEsol": 0.105, "LAK": 0.103}, "this_boundary's_over_that": {"r²SCAN": 1.3, "PBEsol": 1.4, "LAK": 1.1}}, "the_boundary": {"about": "In r²SCAN, for the clean boundary in the periodic bicrystal. A bond joins atoms within 3.52 Å. An atom is disturbed if its neighbours lie, as a root mean square, over a tenth of the shortest bond from their places in either grain. So small an energy is sensitive to the k-points. ", "lattice_constants_A": [4.124, 4.124, 4.124], "energy_J_m2": 0.157, "excess_volume_A3_per_A2": 0.17, "repeat's_area_A2": 51.6, "the_boundary's_plane_is": "no mirror or glide plane", "disturbed_atoms_per_nm2": 27.2, "net_bonds_missing_per_nm2": 5.8, "shortest_distances_A": {"bicrystal": {"Au–Au": 2.73}, "bulk": {"Au–Au": 2.92}}}, "its_electrons": {"method": "r²SCAN", "percent_reflected_at_0.15_eV_below_the_Fermi_level_at_it_and_0.15_eV_above": [11, 9.9, 9.0], "least_and_most_Bader_charge_e": {"between_the_crystals": {"Au": [-0.01, 0.01]}, "in_the_lower_crystal": {"Au": 0.0}}}, "structure": {"repeat_in_the_plane_A": [[7.7162, 0.0, 0.0], [3.8581, 6.6824, 0.0]], "lower_crystal": {"fills_the_heights_below_A": 6.037, "vectors_A": [[0.5512, -2.8639, 0.0], [2.7558, -0.9546, 0.0], [1.1023, -1.2728, 2.3813]], "atoms_A": [["Au", 9.645, 5.569, 9.609]]}, "atoms_between_A": [["Au", 4.683, 0.161, 7.222], ["Au", 3.583, 5.885, 7.223], ["Au", 6.337, 4.931, 7.226], ["Au", 9.09, 3.976, 7.222], ["Au", 4.133, 3.024, 7.226], ["Au", 6.886, 2.068, 7.225], ["Au", 1.928, 1.114, 7.222], ["Au", 9.642, 5.568, 9.591], ["Au", 7.992, 0.793, 9.603], ["Au", 2.474, 2.703, 9.604], ["Au", 6.885, 6.527, 9.604], ["Au", 5.227, 1.756, 9.611], ["Au", 7.434, 3.651, 9.612], ["Au", 4.689, 4.616, 9.614], ["Au", 6.334, 0.482, 11.958], ["Au", 7.98, 5.246, 11.96], ["Au", 3.031, 4.293, 11.966], ["Au", 8.535, 2.369, 12.002], ["Au", 3.561, 1.444, 12.001], ["Au", 5.247, 6.212, 12.005], ["Au", 5.779, 3.341, 12.017], ["Au", 4.657, 0.142, 14.32], ["Au", 9.117, 3.971, 14.33], ["Au", 3.567, 5.917, 14.333], ["Au", 6.851, 2.063, 14.403], ["Au", 6.357, 4.905, 14.414], ["Au", 4.125, 3.052, 14.419], ["Au", 1.918, 1.104, 14.466], ["Au", 5.735, 3.296, 16.834], ["Au", 7.938, 1.348, 16.882], ["Au", 2.946, 2.353, 16.885], ["Au", 6.297, 6.184, 16.898], ["Au", 3.51, 5.173, 16.967], ["Au", 8.459, 4.269, 16.969], ["Au", 5.2, 0.438, 16.98], ["Au", 1.86, 1.068, 19.281], ["Au", 7.357, 2.964, 19.291], ["Au", 5.183, 4.877, 19.296], ["Au", 4.613, 2.04, 19.297], ["Au", 2.412, 3.925, 19.333], ["Au", 6.828, 0.114, 19.337], ["Au", 7.917, 5.841, 19.341], ["Au", 9.012, 2.651, 21.685], ["Au", 3.502, 0.755, 21.688], ["Au", 4.616, 6.474, 21.688], ["Au", 6.258, 1.705, 21.695], ["Au", 6.812, 4.562, 21.697], ["Au", 4.06, 3.613, 21.697], ["Au", 9.569, 5.521, 21.709], ["Au", 2.945, 2.339, 24.072], ["Au", 7.908, 1.383, 24.072], ["Au", 8.459, 4.245, 24.076], ["Au", 5.15, 0.431, 24.076], ["Au", 5.703, 3.293, 24.077], ["Au", 6.256, 6.158, 24.073], ["Au", 3.501, 5.203, 24.077], ["Au", 4.596, 2.02, 26.457], ["Au", 7.353, 2.974, 26.458], ["Au", 2.393, 3.929, 26.458], ["Au", 5.149, 4.884, 26.459], ["Au", 7.904, 5.838, 26.458], ["Au", 6.801, 0.111, 26.458], ["Au", 1.841, 1.066, 26.458]], "upper_crystal": {"fills_the_heights_above_A": 27.644, "vectors_A": [[2.2046, -1.9093, 0.0], [2.7558, 0.9546, 0.0], [1.6535, -0.3182, 2.3813]], "atoms_A": [["Au", 10.657, 2.338, 24.072]]}}, "run_times": ["r²SCAN relaxation between two leads, in our DFT code (105 atoms): 179 s on 32 vCPUs (Intel Xeon).", "r²SCAN transmission in our DFT code (147 atoms): 332 s on one H100.", "PBEsol transmission in our DFT code (147 atoms): 222 s on one H100.", "LAK transmission in our DFT code (147 atoms): 446 s on one H100.", "PBEsol+SOC transmission in our DFT code (147 atoms): 991 s on one H100."]}